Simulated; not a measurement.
{"formula": "Rb2Ga2P2S9", "space_group": "Pmn2_1", "property": "dielectric response", "method": {"name": "r²SCAN perturbation theory for the field, and r²SCAN+rVV10 finite displacements for the vibrations, at 0 K", "program": "dft", "known_error": "In our tests against measurements, in r²SCAN, electronic permittivities of main-group and closed-shell compounds were typically 4% too high (65 crystals), and static ones under 20 were 4% off (85, mostly measured at room temperature)."}, "notes": ["The indices and the reflectance, at normal incidence, hold well below the gap and above the vibrations, and the polarisability is by Clausius and Mossotti's relation. A single permittivity is a mean over directions, and the single index and the reflectance follow from the mean electronic permittivity. The principal indices are listed lowest first, and the birefringence is their spread.", "Tensors have x along a and y in the plane of a and b, and a Born tensor is that of the atom at its site's listed position, with a row for each direction of the field. An element's sites are numbered in the structure's order.", "The listed frequencies are harmonic, at Γ and transverse, with each degenerate set given once. Stability away from Γ wasn't calculated.", "The static permittivity is for a cell that keeps its shape, so it leaves out any part from a piezoelectric strain.", "The remaining notes are on the crystal's structure and ground state.", "The gap in r²SCAN+rVV10 is typically 20 to 30% too narrow, by our tests."], "structure": {"cell": {"a": 7.06, "b": 11.841, "c": 9.64}, "sites": [["Rb", "2a", 0, 0.0988, 0], ["Rb", "2a", 0, 0.6135, 0.3413], ["Ga", "4b", 0.2422, 0.2967, 0.3019], ["P", "2a", 0, 0.0563, 0.4227], ["P", "2a", 0, 0.3125, 0.6179], ["S", "2a", 0, 0.1328, 0.6222], ["S", "2a", 0, 0.3468, 0.8176], ["S", "2a", 0, 0.3587, 0.1744], ["S", "2a", 0, 0.6486, 0.6898], ["S", "2a", 0, 0.8945, 0.468], ["S", "4b", 0.242, 0.1005, 0.3171], ["S", "4b", 0.2422, 0.3718, 0.5238]], "relaxed_in": "r²SCAN+rVV10", "starting_structure": "a measured one from the Crystallography Open Database"}, "values": {"static_permittivity": 6.23, "electronic_permittivity": 3.91, "ionic_permittivity": 2.31, "refractive_index": 1.98, "principal_refractive_indices": [1.957, 1.985, 1.994], "birefringence": 0.037, "reflectance_below_the_gap": 0.108, "electronic_polarisability_Å3_per_formula_unit": 47.4, "static_permittivity_tensor": [[6.24, 0, 0], [0, 6.45, 0], [0, 0, 5.98]], "electronic_permittivity_tensor": [[3.97, 0, 0], [0, 3.83, 0], [0, 0, 3.94]], "born_charges_e": [{"site": "Rb1", "mean": 1.23, "tensor": [[1.22, 0, 0], [0, 1.02, 0.22], [0, 0, 1.46]]}, {"site": "Rb2", "mean": 1.39, "tensor": [[1.21, 0, 0], [0, 1.57, 0.06], [0, -0.05, 1.38]]}, {"site": "Ga", "mean": 2.18, "tensor": [[2.81, 0.33, -0.57], [-0.12, 1.77, 0.07], [0.13, -0.17, 1.98]]}, {"site": "P1", "mean": 2.26, "tensor": [[2.6, 0, 0], [0, 2.13, -0.19], [0, -0.59, 2.06]]}, {"site": "P2", "mean": 2.38, "tensor": [[2.5, 0, 0], [0, 2.06, -0.16], [0, 0.04, 2.59]]}, {"site": "S1", "mean": -0.94, "tensor": [[-0.65, 0, 0], [0, -1.06, -0.11], [0, -0.02, -1.11]]}, {"site": "S2", "mean": -1.25, "tensor": [[-0.89, 0, 0], [0, -0.96, -0.43], [0, -0.29, -1.9]]}, {"site": "S3", "mean": -1.52, "tensor": [[-2.06, 0, 0], [0, -1.11, 0.11], [0, 0.23, -1.4]]}, {"site": "S4", "mean": -1.72, "tensor": [[-2.7, 0, 0], [0, -1.06, -0.05], [0, -0.23, -1.41]]}, {"site": "S5", "mean": -1.26, "tensor": [[-0.99, 0, 0], [0, -2.07, 0.16], [0, 0.09, -0.73]]}, {"site": "S6", "mean": -1.21, "tensor": [[-1.48, -0.27, 0.4], [-0.15, -1.23, 0.18], [0.33, 0.39, -0.92]]}, {"site": "S7", "mean": -1.26, "tensor": [[-1.45, -0.28, 0.48], [-0.23, -0.8, 0.02], [0.35, -0.06, -1.53]]}], "infrared_active_frequencies_cm-1": [32, 34, 42, 47, 56, 57, 57, 64, 64, 65, 70, 71, 76, 82, 83, 85, 102, 115, 116, 116, 120, 126, 126, 128, 133, 136, 147, 149, 160, 161, 165, 174, 174, 188, 189, 200, 219, 221, 246, 248, 250, 254, 257, 321, 330, 335, 336, 346, 350, 361, 362, 369, 373, 377, 392, 393, 398, 398, 411, 456, 459, 538, 538, 539, 548, 628, 641, 643, 651], "permittivity_that_each_adds": [0.0, 0.05, 0.08, 0.01, 0.29, 0.0, 0.15, 0.12, 0.12, 0.06, 0.1, 0.01, 0.01, 0.27, 0.0, 0.03, 0.03, 0.03, 0.0, 0.03, 0.02, 0.07, 0.0, 0.07, 0.01, 0.0, 0.03, 0.0, 0.01, 0.0, 0.03, 0.03, 0.01, 0.0, 0.0, 0.0, 0.0, 0.0, 0.01, 0.04, 0.01, 0.01, 0.0, 0.0, 0.0, 0.01, 0.02, 0.0, 0.0, 0.01, 0.0, 0.11, 0.07, 0.01, 0.0, 0.0, 0.0, 0.01, 0.07, 0.03, 0.01, 0.0, 0.02, 0.01, 0.09, 0.01, 0.0, 0.03, 0.03], "other_optical_frequencies_cm-1": [30, 47, 55, 71, 76, 103, 114, 125, 131, 164, 199, 243, 321, 330, 369, 412, 537, 547], "highest_polar_longitudinal_frequency_cm-1": 659}, "ground_state": {"method": "r²SCAN+rVV10", "program": "dft", "energy_above_hull_meV_per_atom": 0, "magnetic_order": "none"}, "notes_on_the_results": {"notes": ["Of the 2.31 that the ions add to the mean permittivity, 0.29 comes from the vibration at 56 cm⁻¹ (kinetic energy 81% Rb and 13% S) and 0.27 from that at 82 cm⁻¹ (73% Rb, 14% S and 11% Ga). The polar vibrations' mean frequency, weighted by what each adds and taken over inverse squares, is 79 cm⁻¹. That leaves out those under 42 cm⁻¹, which together add only 0.06.", "The lowest optical vibration's kinetic energy is 43% S, 28% Rb, 19% Ga and 10% P, and the highest one's 61% P and 39% S."]}, "run_times": {"this_property": ["r²SCAN+rVV10 finite-difference Γ-point phonons with their ground state (30 atoms, 24 k-points): 11 min on 16 vCPUs (Intel Xeon).", "r²SCAN DFPT permittivity and Born charges with their ground state (30 atoms, 24 k-points, further k-points of its own for the field's response): 3.9 min on 16 vCPUs (Intel Xeon).", "Together these used 3.9 vCPU-hours."]}}